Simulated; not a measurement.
{"formula": "Mg3HfCo8", "space_group": "P3m1", "property": "magnetic ground state among collinear orders", "method": {"name": "r²SCAN", "program": "dft", "known_error": "On metals of V to Ni other than oxides and halides in our tests, it told rightly whether a magnet has a net moment or is an antiferromagnet in 82 of 96, made strong magnets' net moments 14% too large on average, and gave moments to 13 of 22 that have no magnetic order. Its competing phases and elements may have used any of our builds. Put on one zero, their energies agreed within 0.13 meV per atom in nine of ten, but about one magnetic run in fifty ended in another state."}, "notes": ["The moments are spins alone, and a site's is that within a sphere whose radius is about 0.4 of its atom's shortest bond.", "A label such as Mg1 counts that element's sites, in the structure's order.", "The values with spin–orbit coupling rest on a further run, with no atom moved and the spins started along c. All the others leave it out.", "Moments that are too large can reverse the polarisation's sign, as they do in iron.", "r²SCAN puts the magnetic metals Cr, Fe and Co too low in energy beside many of their compounds, so one that has been made can seem unstable, most of all where that element is among its competing phases.", "In our tests r²SCAN made most magnetic metals' net moments too large, a few by over half. A weak moment can be several times too large, and even a large one may not be real."], "caution": "Some of these results are doubtful; see the notes after them.", "values": {"magnetic_order": "ferromagnetic", "kind_of_order_is_decided_in_this_method": true, "net_moment_μB_per_formula_unit": 11.91, "magnetisation_T": 0.87, "site_moments_μB": {"Mg1": -0.09, "Mg2": -0.1, "Mg3": -0.08, "Hf": -0.37, "Co1": 1.87, "Co2": 1.74, "Co3": 1.79, "Co4": 1.69}, "spin_polarisation_at_fermi_level_percent": -55, "with_spin_orbit": {"sizes_of_spin_moments_μB": {"Hf": 0.37, "Co": {"from": 1.67, "to": 1.84}}, "net_spin_moment_μB_per_formula_unit": 11.6}, "without_it_on_the_same_k_points": {"sizes_of_spin_moments_μB": {"Hf": 0.37, "Co": {"from": 1.67, "to": 1.85}}, "net_spin_moment_μB_per_formula_unit": 11.62}, "list_of_orders": [{"order": "parallel spins", "energy_meV_per_magnetic_atom": 0}, {"order": "spins opposed in none of the Co1–Co4 pairs at 2.42 Å, none of the Co2–Co3 pairs at 2.42 Å, all of the Co2–Co4 pairs at 2.42 Å and none of the Co1–Co3 pairs at 2.45 Å", "energy_meV_per_magnetic_atom": 44}, {"order": "spins opposed in none of the Co1–Co4 pairs at 2.42 Å, all of the Co2–Co3 pairs at 2.42 Å, none of the Co2–Co4 pairs at 2.42 Å and none of the Co1–Co3 pairs at 2.45 Å", "energy_meV_per_magnetic_atom": 52}]}, "structure": {"cell": {"a": 4.83, "c": 7.882}, "sites": [["Mg", "1a", 0, 0, 0], ["Mg", "1a", 0, 0, 0.37], ["Mg", "1b", "1/3", "2/3", 0.4847], ["Hf", "1b", "1/3", "2/3", 0.8639], ["Co", "1c", "2/3", "1/3", 0.4322], ["Co", "1c", "2/3", "1/3", 0.9295], ["Co", "3d", 0.4977, 0.5023, 0.179], ["Co", "3d", 0.8366, 0.1634, 0.6805]], "relaxed_in": "r²SCAN", "starting_structure": "a calculated one from the Alexandria database"}, "ground_state": {"method": "r²SCAN", "program": "dft", "energy_above_hull_meV_per_atom": 13}, "notes_on_the_results": {"notes": ["By their coarse meshes of k-points, the list's energies can be several meV off.", "The polarisation is averaged over about 0.1 eV, and is negative since it favours the minority spin.", "The opposed moments on Hf are too small to count in the order's name, and over 0.5 μB they would make it ferrimagnetic.", "This is the lowest state found from 21 collinear starts. The list's distances and energies, per Co, are from rougher runs with fewer k-points, on the structure relaxed from parallel spins. With the two compared states relaxed and with the full k-points, the best other state lies 35 meV per Co higher. The list leaves out further states, from +58 up."]}}